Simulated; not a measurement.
{"compound": "Y(thd)3(C7H10N2)", "formula": "C40H67N2O6Y", "g_per_mol": 760.9, "ligands_with_charges_guessed_from_their_bond_lengths": {"thd": "CC(C)(C)C(=O)C=C([O-])C(C)(C)C, bound by 2 O in the start", "C7H10N2": "CN(C)c1ccncc1, bound by 1 N in the start"}, "crystal": "This packing is hypothetical. The start is the measured structure of Tb(thd)3(C7H10N2) (at 160 K, Clegg et al., 2000, doi:10.1107/S0108270100011641; COD 2011577), with its Tb replaced by Y. A real crystal of the compound, if there is one, may pack or join in another way, which would probably make it less volatile. As it's used here, it's in P2_1 and is made of molecules, with 2 C40H67N2O6Y in a primitive cell.", "method": "Plane-wave PAW DFT in VASP 6.6.1, at 520 eV, without spin–orbit coupling. rev-vdW-DF2 relaxed the crystal, with its cell and in its starting symmetry unless a mode at Γ proved clearly unstable, and the free molecule. r²SCAN-D4, r²SCAN+rVV10 and, in all but the dearest crystals, PBE0-D4 are single points on those structures. The compound is taken to stay this crystal and to evaporate whole: melting, other crystal forms, the loss of a ligand and decomposition weren't calculated, so a value doesn't show that it can be sublimed. Each molecule is in a cube that keeps it over 9 Å from its images, with a dipole correction. The crystal's k-mesh is 2×2×1 for its energies, in a primitive cell of 10.9×10.8×18.8 Å, and repeats over at least 10.5 Å for its relaxation. PBE0's exact exchange is cut off at 7 Å in both phases. No larger or smaller molecule was tried in the vapour. Its vibrations weren't calculated, so it has no vapour pressure, and the crystal's stability is untested.", "known_errors": ["In a check against measurements, rev-vdW-DF2 met our marks for enthalpies and temperatures, but missed our mark for changes between like compounds. They're mostly halides, carbonyls, cyclopentadienyls and β-diketonates, with no amide or alkoxide. Some vibrations, single points and gases' shapes were redone after its first scores.", "On 69 measured crystals the enthalpy's mean error was 13% in rev-vdW-DF2, 13% in r²SCAN-D4, 19% in r²SCAN+rVV10 and 11% in PBE0-D4, with biases of +8%, +3%, +17% and +3%. Part of that is the measurements', as two of one compound differ by 13% on average, in the 39 that have several. In rev-vdW-DF2 the change between 92 like pairs was off by 14 kJ/mol (81% of its mean size), with the right sign in 40 of the 53 changes of 10 kJ/mol or more.", "On 29, the kelvins at which a measured pressure is reached were off by 8%, 12%, 8% and 12%, in that order of methods, and the pressures by a mean 1.0, 1.6, 1.0 and 1.7 powers of ten. For the 16 metal-organics, hypothetical packings included, log10 of the calculated pressure over the measured one averaged +1.2, +1.9, +0.1 and +2.4, and 9 M(acac)3's entropies of sublimation were 12 to 20% too high, which r²SCAN+rVV10's high enthalpies offset.", "Hypothetical packings were off by 24% in 25 enthalpies and 15% in 6 temperatures, in rev-vdW-DF2. The worst temperature, ZrBr4's, was off by -44%.", "A second DFT program, our DFT code, repeated 44 early crystals' static energies on the same structures. It differed by a mean 1.5% in r²SCAN+rVV10, but was always lower in rev-vdW-DF2: by 4 to 7% for compounds with carbon, and by up to 18% for halides.", "In small crystals, 680 eV (six tested) or finer grids (five) moved the static energies by 0.6% at most. Another 3 Å on the least vacuum and the mesh's least repeat (eleven) moved them by up to 0.3%, or 2% in SbI3. A larger cell for the vibrations moved six crystals' entropies by up to 1.6%, and their lowest optical modes by up to 7%, but in 39 whose first cell had forces of over 0.04 eV/Å it moved the entropy by up to 6%, and in 17 of those a low mode by 10 to 58%. ", "For a random 30 early molecules of over 35 atoms, a longer search of the gas's shapes, from another seed, gained at most 0.6 kJ/mol (0.3% of the static energy). "], "spin": {"net_unpaired_electrons": "0", "about": "No other spin of the crystal's own molecule was calculated."}, "sublimation": [{"change": "Y(thd)3(C7H10N2), crystal → Y(thd)3(C7H10N2), gas", "static_energy_kJ_per_mol": {"rev-vdW-DF2": 217.9, "r²SCAN-D4": 187.2, "r²SCAN+rVV10": 222.1, "PBE0-D4": 173.9, "range": "48.2 kJ/mol, 24% of their mean size"}, "enthalpy_at_298_K_kJ_per_mol_guessed_as_2RT_less": {"rev-vdW-DF2": 212.9, "r²SCAN-D4": 182.3, "r²SCAN+rVV10": 217.2, "PBE0-D4": 169.0, "range": "48.2 kJ/mol, 25% of their mean size"}}], "parts_of_the_first_static_energy_kJ_per_mol": {"parting_the_rigid_molecules_in_rev-vdW-DF2": 238.9, "their_relaxing_in_the_gas_in_rev-vdW-DF2": -21.0, "the_D4_term_of_r²SCAN-D4": 141.6, "the_D4_term_of_PBE0-D4": 222.7}, "in_rev-vdW-DF2": {"mean_bonds_Å": {"relaxed_crystal": {"Y–O": 2.288, "Y–N": 2.503}, "gas": {"Y–O": 2.28, "Y–N": 2.524}}, "crystal": {"density_g_per_cm3": 1.229, "short_contacts_between_molecules_Å": {"C···H": 2.69, "H···H": 2.13, "C···C": 3.39, "Y···C": 4.26}, "space_group": "P2_1", "hall_symbol": "P 2yb", "cell_Å_and_degrees": [10.807, 18.766, 10.853, 90.0, 110.919, 90.0], "fractional_sites": "Y 0.1856 0.7483 0.7309; O 0.0082 0.7435 0.5382; O 0.1651 0.6319 0.6643; O 0.3058 0.8347 0.8723; O 0.2557 0.8241 0.6035; O 0.2090 0.6972 0.9317; O 0.0242 0.7969 0.7927; N 0.7951 0.6241 0.8254; N 0.4146 0.7034 0.7701; C 0.6284 0.6619 0.9141; C 0.5767 0.6631 0.6795; C 0.9716 0.6222 0.4732; C 0.3845 0.9141 0.7464; C 0.0911 0.7753 0.0227; C 0.6708 0.6485 0.8068; C 0.5031 0.6890 0.8910; C 0.4532 0.6894 0.6673; C 0.9379 0.6950 0.4623; C 0.0842 0.5941 0.5723; C 0.3697 0.8906 0.8638; C 0.3296 0.8796 0.6234; C 0.1793 0.7187 0.0296; C 0.0162 0.8108 0.9053; C 0.8910 0.6161 0.9587; C 0.8463 0.6281 0.7181; C 0.7200 0.6612 0.2779; C 0.8551 0.7660 0.2566; C 0.7356 0.7701 0.4167; C 0.2488 0.5072 0.5521; C 0.1371 0.4871 0.7164; C 0.0093 0.4698 0.4755; C 0.3156 0.9528 0.0389; C 0.5046 0.0001 0.9800; C 0.5275 0.8831 0.0955; C 0.4853 0.8631 0.5049; C 0.3996 0.9861 0.5138; C 0.2469 0.8927 0.3759; C 0.1705 0.6760 0.2540; C 0.2926 0.6058 0.1379; C 0.3768 0.7254 0.2327; C 0.8968 0.9220 0.7976; C 0.7784 0.8254 0.8704; C 0.9418 0.9042 0.0375; C 0.8112 0.7216 0.3532; C 0.1173 0.5142 0.5769; C 0.4306 0.9328 0.9932; C 0.3638 0.9065 0.5050; C 0.2513 0.6809 0.1630; C 0.9104 0.8662 0.9048; H 0.6937 0.6528 0.0154; H 0.5997 0.6544 0.5907; H 0.9067 0.5854 0.4021; H 0.4428 0.9618 0.7511; H 0.0757 0.7903 0.1130; H 0.4702 0.7004 0.9733; H 0.3801 0.7007 0.5693; H 0.8508 0.5828 0.0190; H 0.9213 0.6682 0.0078; H 0.9796 0.5895 0.9536; H 0.8508 0.6838 0.6864; H 0.7857 0.5965 0.6326; H 0.9473 0.6065 0.7526; H 0.7695 0.6256 0.2289; H 0.6321 0.6838 0.2012; H 0.6851 0.6282 0.3432; H 0.9048 0.7323 0.2051; H 0.9244 0.8081 0.3101; H 0.7683 0.7910 0.1818; H 0.6980 0.7397 0.4830; H 0.6501 0.7946 0.3396; H 0.8008 0.8124 0.4752; H 0.3277 0.5382 0.6254; H 0.2791 0.4508 0.5591; H 0.2381 0.5264 0.4527; H 0.2113 0.5194 0.7917; H 0.1700 0.4311 0.7268; H 0.0433 0.4895 0.7352; H 0.0360 0.4128 0.4862; H 0.9950 0.4854 0.3736; H 0.9134 0.4751 0.4890; H 0.2417 0.9853 0.9630; H 0.3525 0.9841 0.1309; H 0.2654 0.9046 0.0550; H 0.5894 0.9873 0.9501; H 0.4396 0.0378 0.9076; H 0.5437 0.0279 0.0757; H 0.6118 0.8691 0.0654; H 0.4769 0.8338 0.1055; H 0.5671 0.9099 0.1922; H 0.5714 0.8726 0.5958; H 0.5123 0.8789 0.4199; H 0.4638 0.8057 0.4974; H 0.4942 0.9975 0.5942; H 0.3217 0.0190 0.5291; H 0.4109 0.0031 0.4210; H 0.1614 0.9267 0.3687; H 0.2140 0.8370 0.3702; H 0.2762 0.9045 0.2906; H 0.1447 0.7284 0.2832; H 0.2297 0.6480 0.3456; H 0.0785 0.6452 0.2089; H 0.2055 0.5719 0.0882; H 0.3508 0.5804 0.2326; H 0.3526 0.6074 0.0750; H 0.3518 0.7798 0.2536; H 0.4380 0.7291 0.1708; H 0.4369 0.6999 0.3268; H 0.8736 0.8968 0.7006; H 0.9897 0.9523 0.8196; H 0.8171 0.9599 0.7927; H 0.7828 0.7858 0.9468; H 0.7539 0.7974 0.7753; H 0.6967 0.8627 0.8620; H 0.9421 0.8680 0.1172; H 0.8652 0.9449 0.0280; H 0.0388 0.9313 0.0682"}, "gas": {"Y(thd)3(C7H10N2)": {"search": "The learned potential OrbMol-v2 relaxed 40 shaken starts, with any groups turned, and no other isomer tried. DFT relaxed the shape that it has in the crystal's start, and the potential's lowest. The second ended lower, by 2.1 kJ/mol.", "ligand_atoms_at_bonding_distance": "Y has 1 N and 6 O", "dipole_D": 7.5, "structure_Å": "Y -0.301 0.348 -0.238; O -1.482 1.924 -1.368; O -0.993 -0.648 -2.172; O 0.901 0.383 1.739; O 1.284 1.959 -0.464; O -0.968 -1.669 0.608; O -1.933 0.833 1.239; N 4.707 -4.028 -1.097; N 1.641 -1.156 -0.821; C 2.375 -3.385 -1.382; C 3.955 -1.780 -0.543; C -2.530 0.842 -3.197; C 2.430 2.190 1.600; C -2.185 -1.115 2.570; C 3.712 -3.095 -1.011; C 1.404 -2.406 -1.270; C 2.911 -0.874 -0.471; C -2.303 1.943 -2.345; C -1.861 -0.389 -3.080; C 1.828 1.089 2.254; C 2.136 2.567 0.277; C -1.511 -2.009 1.715; C -2.392 0.248 2.282; C 6.041 -3.714 -0.613; C 4.391 -5.391 -1.493; C -3.999 3.288 -3.743; C -2.001 4.386 -2.698; C -3.865 3.522 -1.249; C -0.800 -1.910 -4.738; C -2.634 -2.743 -3.225; C -3.174 -1.217 -5.137; C 1.075 0.491 4.556; C 3.328 1.562 4.298; C 2.946 -0.765 3.440; C 3.841 4.482 0.511; C 1.792 4.717 -0.917; C 3.637 3.154 -1.607; C -2.133 -3.915 3.337; C -1.896 -4.324 0.876; C 0.130 -3.780 2.266; C -2.477 2.441 3.468; C -4.541 1.463 2.417; C -3.615 0.480 4.534; C -3.054 3.274 -2.537; C -2.135 -1.546 -4.059; C 2.308 0.625 3.643; C 2.866 3.737 -0.406; C -1.375 -3.503 2.070; C -3.252 1.137 3.198; H 2.085 -4.370 -1.745; H 4.947 -1.461 -0.227; H -3.246 0.959 -4.003; H 3.184 2.755 2.138; H -2.618 -1.512 3.482; H 0.368 -2.617 -1.541; H 3.095 0.137 -0.099; H 6.045 -3.493 0.470; H 6.463 -2.844 -1.143; H 6.698 -4.571 -0.792; H 3.923 -5.417 -2.491; H 3.706 -5.881 -0.778; H 5.317 -5.974 -1.539; H -3.458 3.120 -4.688; H -4.491 4.271 -3.810; H -4.789 2.526 -3.654; H -1.397 4.229 -3.607; H -1.325 4.403 -1.833; H -2.498 5.366 -2.781; H -4.636 2.745 -1.114; H -4.368 4.500 -1.303; H -3.203 3.507 -0.371; H -0.032 -2.146 -3.988; H -0.937 -2.785 -5.394; H -0.432 -1.073 -5.354; H -1.911 -2.997 -2.436; H -2.778 -3.622 -3.874; H -3.596 -2.511 -2.741; H -3.313 -2.093 -5.790; H -2.853 -0.376 -5.771; H -4.153 -0.970 -4.698; H 0.620 1.477 4.746; H 1.370 0.059 5.526; H 0.316 -0.155 4.091; H 4.255 1.637 3.707; H 2.920 2.575 4.435; H 3.599 1.173 5.292; H 3.843 -0.698 2.802; H 2.231 -1.450 2.959; H 3.246 -1.188 4.412; H 4.305 5.312 -0.045; H 4.653 3.828 0.867; H 3.330 4.911 1.387; H 1.223 5.149 -0.078; H 1.087 4.200 -1.582; H 2.268 5.542 -1.471; H 2.954 2.614 -2.278; H 4.421 2.454 -1.271; H 4.124 3.964 -2.173; H -1.758 -3.386 4.227; H -1.998 -4.994 3.511; H -3.213 -3.722 3.246; H -2.971 -4.144 0.712; H -1.753 -5.400 1.067; H -1.360 -4.051 -0.044; H 0.523 -3.216 3.128; H 0.699 -3.486 1.372; H 0.294 -4.854 2.455; H -1.553 2.240 4.033; H -3.100 3.131 4.060; H -2.202 2.931 2.524; H -5.175 2.148 3.005; H -5.120 0.548 2.213; H -4.299 1.943 1.458; H -4.242 -0.415 4.396; H -4.188 1.193 5.149; H -2.716 0.193 5.102"}}}, "run_times": ["r²SCAN single point on a molecule, to choose its spin, in VASP (116 atoms): 314 s on 32 vCPUs (AMD EPYC).", "rev-vdW-DF2 relaxation of a crystal and its cell in VASP (232 atoms): 1,374 s on 32 vCPUs (Intel Xeon).", "single points on a crystal, up to r²SCAN+rVV10, in VASP (232 atoms): 1,059 s on 32 vCPUs (AMD EPYC).", "single points on a crystal, up to PBE0, in VASP (232 atoms): 8,799 s on 32 vCPUs (AMD EPYC).", "rev-vdW-DF2 single point on a molecule in its crystal's shape, in VASP (116 atoms): 305 s on 32 vCPUs (AMD EPYC).", "a search of a molecule's shapes, with the learned potential OrbMol-v2 (116 atoms): 749 s on 8 vCPUs (AMD EPYC).", "rev-vdW-DF2 relaxation of a molecule in VASP, 2 runs (116 atoms): 2,296 to 2,566 s each on 32 vCPUs (Intel Xeon).", "single points on a molecule, up to r²SCAN+rVV10, in VASP (116 atoms): 1,101 s on 32 vCPUs (AMD EPYC).", "single points on a molecule, up to PBE0, in VASP (116 atoms): 4,273 s on 32 vCPUs (AMD EPYC)."]}